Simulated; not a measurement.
{"material": "amorphous SiO₂/largely crystalline HfO₂ with an oxide layer of 50% La and 50% Nb, at 10.9×10¹⁴ cations/cm²", "family": "thinner and thicker dipole layers between amorphous silica and largely crystalline hafnia", "design": {"dopant": "La", "codopant": "Nb", "share": 50, "cations": 12}, "added_cations_1e14_per_cm2": {"La": 5.44, "Nb": 5.44}, "method": "Learned potentials made this structure. NEP89 quenched the two films, and PET-MAD relaxed them, and then, with every mass set to 25 u, melted the middle of the stack at 5000 K, held it at 3200 K for 4.5 ps, cooled it to 1400 K in 9 ps and then to 100 K, and relaxed it. r²SCAN at 500 eV (PAW, Γ point, dipole correction) then relaxed it for up to 12 steps, towards 0.12 eV/Å. Atoms tagged 0 stayed where the potentials put them, and those tagged 2 moved as one body. The undoped stacks' and crystalline oxides' values were calculated beforehand in the DFT code, with the same PAW files. A threshold shift is the vacuum step of a blank, which is the same stack with a layer of HfO₂, less this stack's. The blank's layer has as many cations as this one. What HSE06 adds to the blank is taken from a blank with eight. No cell was tested for whether bonds still join the silica to the hafnia.", "check_against_measurements": "At this dose the method failed its check. With La, Al and Y, mean shifts from the blank were 0.37 V off, where predicting no shift gives 0.29, though the three came out in the measured order. From the stack with no layer, which wasn't the check's zero, they were 0.20 V off. The measured values were interpolated or scaled from other doses, and the other elements and quantities are unchecked at this one. Measured with La alone, in other stacks: −55 mV for each 10¹⁴/cm² (Suarez-Segovia et al., IEEE Electron Device Letters), and −0.35 V from a cap of unknown dose (Sato et al., VLSI Symposium 2008). No measured shift was compared for Nb.", "limits": "There is no silicon channel, gate metal or fixed charge, and the layer was put at the interface by hand. The potentials have no explicit long-range electrostatics. PET-MAD's energies favour large dipoles more than r²SCAN's do, so it probably exaggerates differences between layers. The slab's free faces can set its gap. The melt's height is fixed by an assumed volume for each oxide, which the added thickness mostly repeats.", "note": "This is one small glass. Its step scatters from glass to glass by 0.6 to 1.2 V, depending on the layer, so only the mean of many is a prediction. A state's shares are as the DFT code divides it among the atoms, and another division would give other shares.", "zero_of_the_shifts": "The blank only adds HfO₂ to HfO₂, which should shift nothing, yet its vacuum step lies 0.41 ± 0.05 V from that of the stack with no layer, for an unknown cause. So the zero of these shifts is unsure by about that much, and those from the blank were mostly more negative than the measured ones.", "threshold_shift_of_all_cells_V": {"mean": -0.447, "standard_error": 0.075, "cells": 128, "mean_from_the_stack_with_no_layer": -0.037}, "r2SCAN": {"vacuum_step_hafnia_less_silica_eV": -0.77, "slab_gap_eV": 3.153, "highest_filled_state_shares": {"O": 0.96, "Si": 0.0, "Hf": 0.04, "La": 0.0, "Nb": 0.0}, "lowest_empty_state_shares": {"O": 0.31, "Si": 0.0, "Hf": 0.02, "La": 0.02, "Nb": 0.65}, "threshold_shift_V": -1.075, "largest_force_left_eV_per_angstrom": 0.222, "dopants": {"La": {"effective_coordination_number": 5.76, "oxygen_bond_angstrom": 2.445, "share_of_its_oxygens_on_Si": 0.1, "share_of_its_oxygens_on_Hf": 0.47}, "Nb": {"effective_coordination_number": 4.39, "oxygen_bond_angstrom": 1.9, "share_of_its_oxygens_on_Si": 0.17, "share_of_its_oxygens_on_Hf": 0.26}}, "Si_O_Si_bridges": 45, "oxygens_on_one_Si": 6, "O_O_bonds": 0}, "structure_from_the_learned_potentials": {"cell_angstrom": [10.5, 10.5, 31.0], "elements": "O O Si O O O O Si Si O O Si O O O Si O O Si Si Si O O Si O O O Si O O Si Si O O O O O Si Si O O O Si Si O O Si O O Si O O O O O O O O O Si O Si Si O O O O Si Si O O Si O Hf O Hf O Hf Hf O O Hf Hf O O O O Hf O O O O O O O Hf O Hf O Hf O Hf O O Hf O O Hf O O O Hf O Hf O O O O O Hf O O O Hf O O O O Hf Hf O Hf Hf Hf O O O Hf O O O O O Hf O O O O O La O La Nb O O O Nb O La O Nb O O O La O Nb O La O O O Nb O O O Nb O La O", "tags": "011101000101001110010010000011001100010010101110111010100001101011110111112211121121222211222112111112122111222222221111121112121221121222211222111111111111111111111111111111111111", "positions_angstrom": [[2.293, 9.936, 7.037], [8.098, 0.525, 9.536], [4.983, 7.444, 11.978], [2.632, 5.411, 10.62], [10.026, 10.475, 7.242], [7.838, 9.399, 12.107], [7.614, 9.796, 5.933], [3.198, 8.731, 6.443], [0.568, 2.601, 8.51], [4.058, 1.138, 12.142], [9.346, 1.275, 5.145], [4.394, 10.27, 11.297], [1.461, 1.271, 8.518], [9.196, 4.045, 5.277], [5.606, 3.532, 12.248], [6.338, 6.468, 9.621], [6.5, 7.154, 12.482], [6.15, 9.936, 8.089], [1.002, 10.329, 7.937], [6.977, 3.973, 11.411], [3.392, 6.002, 7.319], [3.493, 7.612, 7.596], [8.24, 4.576, 12.229], [0.441, 7.893, 5.642], [5.853, 1.203, 6.127], [0.282, 7.858, 7.284], [1.754, 5.787, 7.386], [6.083, 5.442, 6.584], [7.55, 7.468, 10.123], [5.718, 0.19, 10.518], [0.398, 6.431, 8.094], [9.341, 2.633, 6.066], [6.534, 5.011, 10.283], [3.849, 3.067, 10.297], [2.081, 8.043, 5.371], [0.166, 2.857, 6.968], [4.703, 9.292, 5.961], [2.991, 4.223, 9.562], [6.062, 10.117, 6.473], [10.09, 9.16, 5.061], [8.785, 3.274, 16.115], [6.029, 2.026, 8.588], [9.439, 5.575, 12.693], [9.2, 10.286, 5.837], [0.879, 9.421, 9.314], [1.537, 3.73, 9.103], [1.713, 9.324, 10.709], [9.614, 5.577, 7.499], [9.326, 1.329, 11.904], [4.239, 2.721, 11.83], [9.846, 2.501, 9.561], [6.267, 6.156, 8.028], [1.887, 5.137, 14.616], [4.55, 5.86, 6.118], [1.743, 7.771, 11.279], [10.116, 6.56, 5.131], [7.469, 5.895, 5.811], [5.995, 3.833, 6.588], [8.076, 2.392, 7.046], [6.515, 0.566, 9.191], [4.037, 6.512, 12.888], [9.087, 5.544, 5.922], [8.755, 1.695, 10.461], [3.85, 4.76, 8.289], [4.331, 4.285, 15.22], [0.425, 5.374, 12.015], [4.998, 7.098, 10.36], [1.289, 6.267, 10.946], [6.465, 2.39, 7.07], [7.463, 2.635, 10.721], [0.318, 6.419, 9.662], [7.774, 7.842, 11.721], [7.881, 1.976, 20.053], [8.135, 0.763, 21.715], [4.644, 0.572, 23.929], [8.136, 1.834, 25.508], [5.156, 5.058, 20.113], [1.036, 5.965, 21.816], [2.92, 3.502, 20.558], [6.382, 2.985, 25.937], [6.404, 1.941, 22.099], [6.212, 8.935, 20.147], [9.882, 4.42, 24.406], [6.764, 0.941, 14.456], [4.643, 5.822, 23.924], [9.889, 0.543, 25.882], [1.132, 0.577, 23.925], [4.638, 7.081, 25.505], [3.797, 1.819, 17.154], [2.616, 8.411, 18.522], [9.891, 8.235, 25.935], [8.139, 8.55, 24.122], [4.64, 8.549, 24.117], [7.168, 7.433, 19.099], [7.95, 4.852, 20.098], [4.636, 1.834, 25.508], [9.93, 1.881, 21.626], [4.764, 6.161, 21.817], [6.301, 9.948, 22.063], [6.405, 3.298, 20.559], [3.028, 4.726, 18.732], [1.133, 1.835, 25.507], [4.628, 2.339, 20.25], [1.132, 3.301, 24.116], [1.135, 7.085, 25.502], [2.87, 9.976, 22.328], [1.223, 10.013, 20.326], [6.658, 5.533, 18.531], [6.392, 0.544, 25.88], [4.635, 3.296, 24.113], [2.885, 5.792, 25.867], [9.888, 9.672, 24.409], [8.131, 5.827, 23.925], [2.884, 4.415, 24.403], [8.133, 3.3, 24.118], [1.127, 5.825, 23.922], [10.171, 8.593, 18.439], [3.017, 4.718, 22.181], [6.384, 4.641, 22.282], [10.047, 8.78, 20.529], [2.993, 7.199, 22.142], [2.886, 8.232, 25.933], [1.655, 2.057, 19.953], [4.616, 0.882, 21.836], [1.117, 4.577, 20.436], [6.386, 5.792, 25.881], [9.815, 4.772, 22.319], [6.386, 8.234, 25.939], [2.826, 8.644, 20.765], [6.391, 9.667, 24.411], [8.144, 0.577, 23.927], [1.184, 0.932, 21.827], [8.096, 5.918, 21.853], [6.384, 4.419, 24.408], [9.605, 7.206, 21.658], [9.883, 2.986, 25.935], [2.886, 0.543, 25.876], [8.137, 7.082, 25.509], [2.885, 2.984, 25.933], [1.19, 7.415, 20.401], [9.948, 9.93, 22.257], [1.138, 8.552, 24.111], [9.882, 5.793, 25.877], [2.889, 9.668, 24.408], [2.339, 6.551, 16.928], [4.419, 7.475, 20.022], [6.252, 9.919, 18.308], [8.207, 9.688, 20.307], [1.259, 10.234, 11.931], [8.015, 8.75, 17.246], [6.452, 3.525, 18.346], [2.346, 3.696, 16.595], [9.824, 1.727, 16.129], [0.17, 4.658, 17.39], [7.89, 5.846, 16.945], [8.475, 0.586, 16.88], [9.466, 5.256, 16.156], [1.374, 9.586, 16.386], [2.433, 0.458, 18.236], [7.847, 8.918, 14.924], [3.442, 4.939, 13.813], [5.087, 6.358, 17.476], [9.09, 7.099, 12.297], [3.225, 9.817, 10.294], [6.191, 1.575, 17.139], [9.58, 5.259, 14.257], [3.548, 6.504, 18.407], [3.045, 3.345, 12.759], [9.951, 3.177, 19.607], [4.347, 10.069, 20.255], [0.407, 1.803, 17.676], [4.657, 9.007, 12.273], [8.031, 10.344, 13.83], [2.893, 2.042, 22.129], [6.475, 7.245, 21.7], [9.718, 0.59, 14.455], [1.033, 8.034, 17.189], [0.917, 2.392, 15.15], [0.84, 1.625, 12.926], [10.165, 7.124, 16.196]]}, "structure_after_r2SCAN": {"cell_angstrom": [10.5, 10.5, 31.0], "elements": "O O Si O O O O Si Si O O Si O O O Si O O Si Si Si O O Si O O O Si O O Si Si O O O O O Si Si O O O Si Si O O Si O O Si O O O O O O O O O Si O Si Si O O O O Si Si O O Si O Hf O Hf O Hf Hf O O Hf Hf O O O O Hf O O O O O O O Hf O Hf O Hf O Hf O O Hf O O Hf O O O Hf O Hf O O O O O Hf O O O Hf O O O O Hf Hf O Hf Hf Hf O O O Hf O O O O O Hf O O O O O La O La Nb O O O Nb O La O Nb O O O La O Nb O La O O O Nb O O O Nb O La O", "tags": "011101000101001110010010000011001100010010101110111010100001101011110111112211121121222211222112111112122111222222221111121112121221121222211222111111111111111111111111111111111111", "positions_angstrom": [[2.293, 9.936, 7.037], [8.091, 0.535, 9.568], [4.955, 7.539, 11.958], [2.623, 5.466, 10.572], [10.026, 10.475, 7.242], [7.888, 9.484, 12.128], [7.614, 9.796, 5.933], [3.198, 8.731, 6.443], [0.568, 2.601, 8.51], [4.002, 1.243, 12.123], [9.346, 1.275, 5.145], [4.358, 10.36, 11.284], [1.461, 1.271, 8.518], [9.196, 4.045, 5.277], [5.702, 3.52, 12.225], [6.341, 6.526, 9.626], [6.467, 7.278, 12.482], [6.15, 9.936, 8.089], [1.002, 10.329, 7.937], [7.062, 4.03, 11.421], [3.392, 6.002, 7.319], [3.493, 7.612, 7.596], [8.307, 4.617, 12.276], [0.441, 7.893, 5.642], [5.853, 1.203, 6.127], [0.282, 7.858, 7.284], [1.754, 5.787, 7.386], [6.083, 5.442, 6.584], [7.513, 7.574, 10.113], [5.698, 0.264, 10.528], [0.398, 6.431, 8.094], [9.341, 2.633, 6.066], [6.58, 5.093, 10.329], [3.874, 3.119, 10.285], [2.081, 8.043, 5.371], [0.166, 2.857, 6.968], [4.703, 9.292, 5.961], [2.983, 4.25, 9.558], [6.062, 10.117, 6.473], [10.09, 9.16, 5.061], [9.827, 3.321, 16.042], [6.029, 2.026, 8.588], [9.468, 5.674, 12.736], [9.2, 10.286, 5.837], [0.869, 9.412, 9.29], [1.536, 3.731, 9.108], [1.718, 9.365, 10.674], [9.614, 5.577, 7.499], [9.32, 1.304, 11.962], [4.295, 2.824, 11.819], [9.903, 2.451, 9.612], [6.267, 6.156, 8.028], [1.84, 5.087, 14.863], [4.55, 5.86, 6.118], [1.753, 7.824, 11.247], [10.116, 6.56, 5.131], [7.469, 5.895, 5.811], [5.995, 3.833, 6.588], [8.076, 2.392, 7.046], [6.515, 0.572, 9.197], [3.938, 6.642, 12.841], [9.087, 5.544, 5.922], [8.774, 1.684, 10.505], [3.85, 4.76, 8.289], [4.524, 4.538, 14.936], [0.478, 5.463, 12.056], [4.981, 7.146, 10.35], [1.29, 6.323, 10.929], [6.465, 2.39, 7.07], [7.558, 2.723, 10.681], [0.298, 6.425, 9.659], [7.764, 7.945, 11.719], [8.872, 2.016, 20.061], [9.122, 0.804, 21.714], [5.634, 0.632, 23.925], [9.126, 1.893, 25.504], [6.134, 5.062, 20.109], [2.007, 6.008, 21.814], [3.911, 3.533, 20.556], [7.372, 3.044, 25.933], [7.394, 1.983, 22.108], [7.202, 8.963, 20.132], [10.872, 4.479, 24.402], [7.331, 1.012, 14.625], [5.634, 5.881, 23.92], [10.879, 0.603, 25.878], [2.123, 0.637, 23.921], [5.628, 7.141, 25.501], [4.682, 1.899, 17.212], [3.556, 8.419, 18.496], [10.882, 8.294, 25.931], [9.13, 8.609, 24.118], [5.631, 8.608, 24.113], [8.12, 7.467, 19.076], [8.929, 4.895, 20.097], [5.627, 1.894, 25.504], [10.918, 1.922, 21.637], [5.742, 6.187, 21.799], [7.281, 9.991, 22.064], [7.391, 3.331, 20.566], [4.002, 4.744, 18.692], [2.124, 1.894, 25.503], [5.624, 2.362, 20.254], [2.123, 3.361, 24.112], [2.126, 7.144, 25.498], [3.852, 10.019, 22.318], [2.195, 10.046, 20.317], [7.643, 5.555, 18.518], [7.383, 0.603, 25.876], [5.626, 3.355, 24.109], [3.876, 5.852, 25.863], [10.879, 9.731, 24.405], [9.122, 5.887, 23.921], [3.875, 4.474, 24.399], [9.124, 3.36, 24.114], [2.118, 5.884, 23.918], [11.11, 8.579, 18.434], [4.023, 4.755, 22.173], [7.374, 4.688, 22.282], [11.015, 8.822, 20.518], [3.987, 7.25, 22.151], [3.876, 8.291, 25.929], [2.634, 2.096, 19.936], [5.604, 0.913, 21.83], [2.122, 4.622, 20.443], [7.377, 5.852, 25.877], [10.797, 4.822, 22.307], [7.376, 8.293, 25.935], [3.806, 8.665, 20.762], [7.382, 9.727, 24.407], [9.134, 0.636, 23.923], [2.168, 0.972, 21.82], [9.072, 5.968, 21.854], [7.375, 4.478, 24.404], [10.574, 7.253, 21.646], [10.874, 3.045, 25.931], [3.876, 0.602, 25.872], [9.128, 7.141, 25.505], [3.875, 3.043, 25.929], [2.161, 7.459, 20.419], [10.939, 9.97, 22.25], [2.129, 8.611, 24.107], [10.873, 5.853, 25.873], [3.88, 9.727, 24.404], [3.283, 6.582, 16.864], [5.358, 7.468, 19.985], [7.213, 9.911, 18.282], [9.176, 9.728, 20.312], [1.246, 10.301, 11.858], [8.957, 8.719, 17.16], [7.451, 3.552, 18.333], [3.105, 3.626, 16.698], [10.733, 1.718, 16.099], [1.022, 4.728, 17.487], [8.916, 5.913, 16.991], [9.44, 0.589, 16.934], [10.445, 5.342, 16.095], [2.277, 9.648, 16.399], [3.375, 0.45, 18.255], [8.622, 9.059, 14.832], [3.313, 5.118, 13.803], [6.06, 6.365, 17.436], [9.078, 7.149, 12.223], [3.216, 9.897, 10.25], [7.103, 1.542, 17.206], [9.664, 5.487, 14.295], [4.507, 6.522, 18.342], [3.11, 3.545, 12.69], [10.918, 3.242, 19.615], [5.329, 10.086, 20.249], [1.427, 1.903, 17.598], [4.596, 9.097, 12.258], [8.517, 10.5, 13.742], [3.875, 2.089, 22.122], [7.448, 7.283, 21.673], [10.229, 0.767, 14.365], [1.971, 8.076, 17.17], [1.771, 2.209, 14.99], [1.094, 1.77, 12.788], [11.114, 7.212, 16.121]]}, "run_times": ["melt and quench of 2 cells with the learned potential PET-MAD, 64 runs (180 atoms): 2,250 to 5,180 s each on 4 vCPUs (AMD EPYC, Intel Xeon).", "r²SCAN relaxation, 128 runs (180 atoms): 137 to 967 s each on 16 vCPUs (AMD EPYC, Intel Xeon).", "HSE06 single point, 4 runs (180 atoms): 591 to 1,078 s each on 16 vCPUs (AMD EPYC, Intel Xeon)."]}